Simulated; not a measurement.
{"subject": "A step of wet etching: the Si–N bond of Si(OH)₃–NH₂, attacked in water by HF₂⁻ with NH₄⁺, with 3 further water molecules", "context": "The cluster is a free molecule that stands for one site of silicon nitride, with no lattice to hold it. The etchant is met in buffered HF. Clusters and etchants are crossed systematically, so this needn't be a workable etch, and one step's rate isn't a film's etch rate.", "cluster_smiles": "O[Si:1](O)(O)[NH2:2]", "etchant_smiles": "[F-:3].F.[NH4+]", "numbered_atoms": "1 is the centre, 2 leaves it, and 3 or an atom like it attacks. Protons on N, O, S and halogens are free to move, so the names are of the starting forms.", "total_charge": 0, "method": {"search": "A learned potential (OrbMol-v2), with a correction for the solvent that we fitted to DFT, searched at random for the complexes, intermediates and saddles, with protons passing directly or by way of the other molecules. It kept only paths on which the named etchant breaks the named bond, though a water may bind the centre too, and which leave the cluster's other bonds whole. So an attack by another of the molecules, on another bond or on a capping group may be faster. Most of that search ran on a quicker network that we taught to copy the potential, which then refined the lowest. All structures are closed shells, so no path by way of radicals, or of the solid's own electrons and holes, was searched.", "structures_and_vibrations": "B3LYP-D4 in PySCF, in a C-PCM continuum of water with SMD's radii (but at least 2 Å for metals), then converged the lowest candidates, followed each saddle downhill to both its ends by relaxations in short steps, and gave the vibrations, by differences of its forces. Its basis is def2-SVP on H to F, and def2-TZVP on heavier atoms without the main groups' f functions, with diffuse functions on N, chalcogens and halogens. Every structure, vibration and energy here is from DFT or beyond. ", "energies": "Final energies are single points by PySCF, in the def2-TZVPD basis with density fitting, in SMD's continuum of water at 25 °C, with SMD18's radii for Br and I and at least 2 Å for each metal. Elements past Kr have def2's scalar-relativistic core potentials, and there is no other relativity, no spin–orbit coupling and no counterpoise correction. The second continuum is C-PCM, with 1.2 times the van der Waals radii (1.32 Å for H, and at least 2.4 Å for metals) and no surface tensions. The values in a vacuum are on the same structures. There most ions with two or more negative charges don't bind their last electrons, which only the basis holds in. CCSD(T) is a composite estimate of its basis limit in a vacuum, with ωB97M-V's solvation energy added: Hartree–Fock in quadruple zeta, MP2's correlation extrapolated from triple and quadruple zeta (both by PySCF), and Psi4's DLPNO-CCSD(T) less its local MP2 in triple zeta, with its normal cut-offs, but for a tight one on pairs and looser ones on triples. The bases are jun-cc-pV(n+d)Z for H, B to F and Al to Cl, cc-pwCVnZ for the d block, and aug-cc-pwCVnZ less its highest diffuse shell for the heavier p block, with core potentials from Cu on. The d block's outer cores and the heavier p block's d shells are correlated, and other cores are frozen. On 14 small reactions of ours, the local approximation was 0.014 eV (0.6% of their mean size) from canonical CCSD(T) on average, and at most 0.04 eV (3%), and bound every complex a little too weakly.", "charges_and_bond_orders": "Charges, Wiberg's bond orders (both in intrinsic atomic orbitals) and frontier levels are ωB97M-V's in SMD. Atoms are numbered by their lines in that point's own structure, and angles are in degrees.", "free_energies": "A free energy adds to each method's energy the zero-point and thermal terms of a rigid rotor and harmonic oscillator, with Grimme's free-rotor entropy for soft modes, at 1 mol/L. Each state is the lowest arrangement that was found for it, with no symmetry number or entropy of conformers, so values are for one bond. Changes of conformer and of hydrogen bonds, the moves of protons away from an intermediate's centre or within the reactants' and products' complexes, and a metal's uptake of water are all taken to be fast.", "barriers_and_rates": "The barrier is the largest rise in free energy along the path, from the separate reactants, their complex, or any intermediate that is reached before that rise's top. B3LYP-D4, with estimated thermal terms, judges which minima off the path are so reached. But where such a minimum seemed deep enough to raise the barrier, and its way in lay within about 30 kJ/mol of that top, ωB97M-V at 25 °C settles it for all methods. Every method's barrier is along the path that is lowest by ωB97M-V, which needn't be its own lowest. Rates are Eyring's, with no tunnelling or recrossing. The continuum is that of pure water at 25 °C at every temperature, which is a rough stand-in for a hot or concentrated bath, and its own entropy is counted in the energy. Bringing molecules together costs a gas's entropy here, so a barrier from the separate reactants probably grows too fast with temperature, by roughly 15 kJ/mol in 100 K, and these rates give no reliable activation energy."}, "known_errors": "These calculations missed their check against measurements, in every method. On 31 measured rates of molecules in water, ωB97M-V's barriers are 13 kJ/mol (17%) off on average, which is over a hundredfold in rate. It orders 49 of 53 clearly different pairs of molecules' rates rightly, but its differences are about as far off as the measured ones are large. Against 19 etch rates of Si, Ge and their compounds, each taken as one site's barrier, it's 27 kJ/mol (30%) off, and orders only 16 of 21 clear pairs rightly, so it doesn't predict selectivities. Its 22 activation energies are 30 kJ/mol (51%) too low on average. No molecule tested an oxidation, fluoride's attack on Si, or any bond of Si or Ge but Si–O, and nothing tested HfO₂, ZrO₂, a low-k film or any III–V compound but AlN. For Si–N bonds, ωB97M-V's barriers are 38 kJ/mol (40%) too low on average against six etch rates of silicon nitride, and they wrongly make it faster than silica in dilute HF. In our own tests, three new searches in place of the one, with an earlier and less thorough way of following them up, moved 102 barriers by 4 kJ/mol (6%) on average, 13 of them by over 10, and by at most 26. Converging and vibrating the structures again in a triple-zeta basis on every atom moved 21 smaller cases' barriers by 1.2 kJ/mol (1.4%) on average, and by at most 4. The forces leave out the grid's response. Adding it, on a finer grid, moved 34 structures' free energies by 0.3 kJ/mol on average (0.4% of a typical barrier), and by at most 3.", "separate_reactants": {"about": "The zero of every level is the cluster alone at 1 mol/L, and the etchant together with its waters at 1 mol/L, each in the continuum. That leaves out the coming together of HF₂⁻ and NH₄⁺ from a dilute bath, whose free energy is +11 kJ/mol by ωB97M-V at 1 mol/L, from three waters round each.", "cluster": {"centre": "Si2", "centre's_charge": 1.91, "centre's_neighbours": [{"atoms": "Si2–N1", "group": "NH₂, which leaves", "length_ang": 1.694, "bond_order": 0.83, "charge": -1.07, "hydrogen_bonds_accepted": 0}, {"atoms": "Si2–O3", "group": "OH", "length_ang": 1.649, "bond_order": 0.73, "charge": -0.92, "hydrogen_bonds_accepted": 0, "angle_from_the_leaving_atom": 118}, {"atoms": "Si2–O4", "group": "OH", "length_ang": 1.646, "bond_order": 0.74, "charge": -0.92, "hydrogen_bonds_accepted": 0, "angle_from_the_leaving_atom": 104}, {"atoms": "Si2–O5", "group": "OH", "length_ang": 1.644, "bond_order": 0.73, "charge": -0.92, "hydrogen_bonds_accepted": 0, "angle_from_the_leaving_atom": 111}], "highest_filled_eV": -10.012, "lowest_empty_eV": 0.642}, "etchant_with_its_waters": {"molecules": "HF₂⁻ + NH₄⁺ + 3 H₂O", "highest_filled_eV": -11.541}}, "mechanism": "associative: the centre takes a new group, and the bond breaks afterwards", "lowest_path_found": [{"point": "the reactants' complex", "molecules": "SiH₆NO₃⁺ + 2 F⁻ + NH₄⁺ + 3 H₂O", "free_energy_at_25_C_kJ_per_mol": {"ωB97M-V": 5.3, "PBE0-D3(BJ)": -6.2, "r²SCAN-D4": -11.6, "LC-ωPBE-D3(BJ)": 1.3, "ωB97M-V in C-PCM": 4.8}, "energy_without_thermal_terms_by_ωB97M-V_kJ_per_mol": -69.4, "centre": "Si2", "centre's_charge": 1.93, "centre's_neighbours": [{"atoms": "Si2–N5", "group": "NH₃, which leaves", "length_ang": 1.827, "bond_order": 0.54, "charge": -0.83, "hydrogen_bonds_accepted": 0}, {"atoms": "Si2–O1", "group": "OH", "length_ang": 1.611, "bond_order": 0.82, "charge": -0.94, "hydrogen_bonds_accepted": 0, "angle_from_the_leaving_atom": 107}, {"atoms": "Si2–O3", "group": "OH", "length_ang": 1.615, "bond_order": 0.81, "charge": -0.95, "hydrogen_bonds_accepted": 0, "angle_from_the_leaving_atom": 105}, {"atoms": "Si2–O4", "group": "OH", "length_ang": 1.616, "bond_order": 0.81, "charge": -0.94, "hydrogen_bonds_accepted": 0, "angle_from_the_leaving_atom": 107}]}, {"point": "saddle 1", "what": "Between the two ends of its descents, Si2–F6 forms.", "unstable_mode_per_cm": "164i", "that_mode_mostly_changes": ["Si2–F6"], "free_energy_at_25_C_kJ_per_mol": {"ωB97M-V": 20.4, "PBE0-D3(BJ)": 18.6, "r²SCAN-D4": 8.4, "LC-ωPBE-D3(BJ)": 20.4, "ωB97M-V in C-PCM": 23.4}, "energy_without_thermal_terms_by_ωB97M-V_kJ_per_mol": -53.5, "centre": "Si2", "centre's_charge": 1.9, "centre's_neighbours": [{"atoms": "Si2–N5", "group": "NH₃, which leaves", "length_ang": 1.859, "bond_order": 0.51, "charge": -0.79, "hydrogen_bonds_accepted": 0}, {"atoms": "Si2–O1", "group": "OH", "length_ang": 1.641, "bond_order": 0.75, "charge": -0.92, "hydrogen_bonds_accepted": 0, "angle_from_the_leaving_atom": 94}, {"atoms": "Si2–O3", "group": "OH", "length_ang": 1.617, "bond_order": 0.8, "charge": -0.95, "hydrogen_bonds_accepted": 0, "angle_from_the_leaving_atom": 102}, {"atoms": "Si2–O4", "group": "OH", "length_ang": 1.623, "bond_order": 0.8, "charge": -0.92, "hydrogen_bonds_accepted": 0, "angle_from_the_leaving_atom": 97}, {"atoms": "Si2–F6", "group": "F", "length_ang": 2.375, "bond_order": 0.17, "charge": -0.68, "hydrogen_bonds_accepted": 2, "angle_from_the_leaving_atom": 171}]}, {"point": "intermediate 1", "what": "an adduct", "molecules": "SiH₆NO₃F + F⁻ + NH₄⁺ + 3 H₂O", "free_energy_at_25_C_kJ_per_mol": {"ωB97M-V": -33.9, "PBE0-D3(BJ)": -32.0, "r²SCAN-D4": -41.7, "LC-ωPBE-D3(BJ)": -32.1, "ωB97M-V in C-PCM": -29.9}, "energy_without_thermal_terms_by_ωB97M-V_kJ_per_mol": -118.1, "centre": "Si2", "centre's_charge": 1.9, "centre's_neighbours": [{"atoms": "Si2–N5", "group": "NH₃, which leaves", "length_ang": 1.968, "bond_order": 0.41, "charge": -0.77, "hydrogen_bonds_accepted": 0}, {"atoms": "Si2–O1", "group": "OH", "length_ang": 1.668, "bond_order": 0.7, "charge": -0.91, "hydrogen_bonds_accepted": 1, "angle_from_the_leaving_atom": 87}, {"atoms": "Si2–O3", "group": "OH", "length_ang": 1.666, "bond_order": 0.71, "charge": -0.93, "hydrogen_bonds_accepted": 1, "angle_from_the_leaving_atom": 87}, {"atoms": "Si2–O4", "group": "OH", "length_ang": 1.672, "bond_order": 0.71, "charge": -0.92, "hydrogen_bonds_accepted": 0, "angle_from_the_leaving_atom": 85}, {"atoms": "Si2–F6", "group": "F", "length_ang": 1.708, "bond_order": 0.51, "charge": -0.65, "hydrogen_bonds_accepted": 0, "angle_from_the_leaving_atom": 178}]}, {"point": "saddle 2", "what": "Between the two ends of its descents, Si2–N5 breaks.", "unstable_mode_per_cm": "96i", "that_mode_mostly_changes": ["Si2–N5"], "free_energy_at_25_C_kJ_per_mol": {"ωB97M-V": -16.8, "PBE0-D3(BJ)": -15.3, "r²SCAN-D4": -25.7, "LC-ωPBE-D3(BJ)": -10.3, "ωB97M-V in C-PCM": -18.2}, "energy_without_thermal_terms_by_ωB97M-V_kJ_per_mol": -83.4, "centre": "Si2", "centre's_charge": 1.96, "centre's_neighbours": [{"atoms": "Si2–N5", "group": "NH₃, which leaves", "length_ang": 2.728, "bond_order": 0.12, "charge": -0.84, "hydrogen_bonds_accepted": 0}, {"atoms": "Si2–O1", "group": "OH", "length_ang": 1.642, "bond_order": 0.74, "charge": -0.92, "hydrogen_bonds_accepted": 0, "angle_from_the_leaving_atom": 78}, {"atoms": "Si2–O3", "group": "OH", "length_ang": 1.621, "bond_order": 0.79, "charge": -0.94, "hydrogen_bonds_accepted": 0, "angle_from_the_leaving_atom": 81}, {"atoms": "Si2–O4", "group": "OH", "length_ang": 1.629, "bond_order": 0.75, "charge": -0.92, "hydrogen_bonds_accepted": 1, "angle_from_the_leaving_atom": 82}, {"atoms": "Si2–F6", "group": "F", "length_ang": 1.633, "bond_order": 0.57, "charge": -0.62, "hydrogen_bonds_accepted": 0, "angle_from_the_leaving_atom": 176}]}, {"point": "the products' complex", "molecules": "SiH₂O₃F⁻ + 2 NH₄⁺ + F⁻ + 3 H₂O", "free_energy_at_25_C_kJ_per_mol": {"ωB97M-V": -40.8, "PBE0-D3(BJ)": -50.5, "r²SCAN-D4": -56.5, "LC-ωPBE-D3(BJ)": -41.1, "ωB97M-V in C-PCM": -39.6}, "energy_without_thermal_terms_by_ωB97M-V_kJ_per_mol": -111.2, "centre": "Si2", "centre's_charge": 1.92, "centre's_neighbours": [{"atoms": "Si2–N5", "group": "NH₄, which leaves", "length_ang": 3.703, "bond_order": 0, "charge": -0.64, "hydrogen_bonds_accepted": 0}, {"atoms": "Si2–O1", "group": "O", "length_ang": 1.579, "bond_order": 0.98, "charge": -1.1, "hydrogen_bonds_accepted": 2}, {"atoms": "Si2–O3", "group": "OH", "length_ang": 1.636, "bond_order": 0.75, "charge": -0.96, "hydrogen_bonds_accepted": 0}, {"atoms": "Si2–O4", "group": "OH", "length_ang": 1.651, "bond_order": 0.72, "charge": -0.93, "hydrogen_bonds_accepted": 0}, {"atoms": "Si2–F6", "group": "F", "length_ang": 1.64, "bond_order": 0.57, "charge": -0.61, "hydrogen_bonds_accepted": 0}]}], "barrier": {"at_25_C_kJ_per_mol": {"ωB97M-V": 20.4, "PBE0-D3(BJ)": 24.8, "r²SCAN-D4": 20.1, "LC-ωPBE-D3(BJ)": 21.8, "ωB97M-V in C-PCM": 23.4}, "range_over_the_methods_kJ_per_mol": 4.7, "that_range_as_percent_of_ωB97M-V's_barrier": 23, "by_ωB97M-V_it_runs": "from the separate reactants to saddle 1", "its_parts_by_ωB97M-V_kJ_per_mol": {"energy_in_a_vacuum": -60.0, "the_continuum": 6.5, "zero_point_energy": 20.8, "thermal_enthalpy": -3.6, "minus_T_times_entropy": 56.7}, "the_same_rise_by_the_structures'_B3LYP-D4_kJ_per_mol": 16.0}, "rates": [{"celsius": 25, "barrier_by_ωB97M-V_kJ_per_mol": 20.4, "log10_of_the_rate_per_second_with_1_mol_per_L_of_etchant_with_its_parts_together": {"ωB97M-V": 9.2, "PBE0-D3(BJ)": 8.4, "r²SCAN-D4": 9.3, "LC-ωPBE-D3(BJ)": 9.0, "ωB97M-V in C-PCM": 8.7}}, {"celsius": 80, "barrier_by_ωB97M-V_kJ_per_mol": 31.4, "log10_of_the_rate_per_second_with_1_mol_per_L_of_etchant_with_its_parts_together": {"ωB97M-V": 8.2, "PBE0-D3(BJ)": 8.5, "r²SCAN-D4": 9.9, "LC-ωPBE-D3(BJ)": 8.2, "ωB97M-V in C-PCM": 7.8}}], "net_reaction": {"about": "That bond's reaction with the neutral reagent, between separate molecules in the continuum with no explicit water, each at 1 mol/L but for water, which is pure. Against eight measured equilibria, ωB97M-V's net reactions are 28 kJ/mol (109%) too favourable for the four in which HF replaces a borate's OH, and 6 (47%) off on average for the rest. Against the NBS tables (Wagman et al., J. Phys. Chem. Ref. Data 11, Suppl. 2, 1982), ωB97M-V in SMD hydrates a lone HF 14 kJ/mol (43%) too weakly, and a water 4 kJ/mol (16%) too strongly, which by itself makes the side with HF too high.", "smiles": "F + N[Si](O)(O)O >> N + O[Si](O)(O)F", "free_energy_at_25_C_kJ_per_mol": {"ωB97M-V": -78.5, "PBE0-D3(BJ)": -75.1, "r²SCAN-D4": -83.5, "LC-ωPBE-D3(BJ)": -74.2, "CCSD(T)": -80.0, "ωB97M-V in C-PCM": -81.8}, "energy_without_thermal_terms_by_ωB97M-V_kJ_per_mol": -76.3}, "starts_in_the_search": 10129, "series": ["Si–NH₂, with NH₂ or OH on the centre, in which what changes is the number of OH groups on the centre", "Si(OH)₃ bound to N, in which what changes is the group that leaves", "M(OH)₃–NH₂, in which what changes is the element M", "Si(OH)₃–NH₂ with each etchant"], "structures_ang": {"the separate cluster": ["N -0.417 1.092 0.897", "Si 0.075 -0.104 -0.197", "O 1.586 -0.743 -0.027", "O -1.065 -1.280 -0.042", "O 0.206 0.508 -1.717", "H -0.840 0.843 1.788", "H 0.068 1.985 0.951", "H 1.810 -1.150 0.822", "H -0.874 -2.156 -0.409", "H -0.549 1.004 -2.066"], "the reactants' complex": ["O 1.426 -1.732 -1.780", "Si 0.530 -0.429 -1.471", "O 1.283 0.658 -0.543", "O -0.070 0.139 -2.859", "N -0.889 -0.998 -0.472", "F 0.032 2.827 -0.276", "F 0.135 -2.222 1.669", "N 0.037 0.121 2.860", "O 2.186 -3.069 0.370", "O -1.694 1.380 0.981", "O -0.849 2.674 -2.707", "H 1.766 -2.284 -1.012", "H 0.838 1.560 -0.399", "H -0.373 1.095 -2.887", "H -1.408 -0.195 -0.060", "H -0.559 -1.573 0.356", "H -0.642 0.662 2.280", "H 0.949 0.590 2.840", "H 0.125 -0.858 2.451", "H -0.292 0.076 3.829", "H -1.560 -1.565 -1.003", "H 1.409 -2.815 0.950", "H 2.133 -4.031 0.269", "H -1.112 2.047 0.518", "H -2.537 1.821 1.159", "H -0.518 2.852 -1.781", "H -0.345 3.269 -3.282"], "saddle 1": ["O -0.917 0.878 1.138", "Si 0.641 0.879 0.622", "O 1.014 0.098 -0.743", "O 1.866 1.055 1.671", "N 0.600 2.646 0.043", "F 0.407 -1.274 1.597", "F -0.592 0.296 -2.671", "N -0.271 -2.878 -0.363", "O -2.254 -1.475 -1.795", "O -1.236 2.750 -2.137", "O 2.495 -1.208 3.074", "H -1.150 0.028 1.548", "H 0.382 0.159 -1.534", "H 2.169 0.294 2.226", "H 1.509 2.951 -0.322", "H 0.350 3.301 0.793", "H -1.062 1.803 -2.402", "H -1.047 -2.404 -0.885", "H 0.520 -3.023 -0.998", "H 0.032 -2.263 0.449", "H -0.098 2.779 -0.728", "H -2.860 -1.028 -1.185", "H -1.663 -0.753 -2.154", "H -2.157 2.766 -1.839", "H -0.590 -3.790 -0.021", "H 1.645 -1.432 2.604", "H 2.266 -1.155 4.014"], "intermediate 1": ["O -0.266 -1.190 -0.995", "Si -1.133 0.219 -1.209", "O -1.056 1.366 -0.003", "O -2.261 0.331 -2.438", "N -2.583 -0.619 -0.176", "F 0.082 0.958 -2.154", "F 2.605 0.812 0.815", "N 0.463 0.089 2.177", "O -0.220 -2.586 1.359", "O 1.209 2.903 0.147", "O 2.432 -0.989 -1.033", "H 0.711 -1.110 -1.151", "H -0.295 1.995 -0.068", "H -1.918 0.739 -3.246", "H -3.394 0.000 -0.090", "H -2.295 -0.862 0.777", "H -0.282 0.605 1.680", "H 1.383 0.345 1.712", "H 0.283 -0.929 2.067", "H 0.472 0.343 3.168", "H -2.918 -1.484 -0.612", "H 0.498 -3.236 1.329", "H -0.251 -2.193 0.453", "H 1.813 2.138 0.364", "H 1.540 3.262 -0.689", "H 2.547 -0.271 -0.344", "H 2.835 -0.637 -1.840"], "saddle 2": ["O -1.929 2.602 -1.585", "Si -1.320 1.700 -0.356", "O -0.001 2.270 0.395", "O -1.485 0.082 -0.464", "N 0.508 1.261 -2.333", "F -2.483 2.024 0.743", "F 2.091 -1.409 0.370", "N -1.818 -1.480 1.865", "O 0.183 -1.764 -1.304", "O 0.842 -1.795 2.586", "O 2.399 1.138 0.258", "H -1.398 2.586 -2.394", "H 0.893 1.837 0.295", "H -0.813 -0.523 -0.896", "H 0.190 0.749 -3.160", "H 1.248 0.698 -1.912", "H 1.360 -1.677 1.736", "H -0.826 -1.647 2.183", "H -1.800 -0.887 1.005", "H -2.273 -2.375 1.656", "H -2.347 -1.003 2.603", "H 2.311 0.141 0.324", "H 0.546 -1.720 -2.201", "H 0.958 2.114 -2.673", "H 1.079 -2.675 2.915", "H 2.914 1.403 1.034", "H 0.969 -1.652 -0.689"], "the products' complex": ["O -0.516 -1.706 0.615", "Si 0.981 -2.202 0.679", "O 2.000 -1.620 -0.460", "O 1.218 -3.832 0.570", "N -1.503 -0.948 -1.764", "F 1.622 -1.773 2.126", "F -0.440 1.465 -2.146", "N -1.027 0.742 1.671", "O 1.664 1.757 1.661", "O 1.776 1.019 -0.982", "O -2.165 2.329 -0.419", "H -1.127 -1.289 -0.821", "H 1.933 -0.654 -0.679", "H 0.602 -4.401 1.053", "H -1.092 0.001 -1.980", "H -2.524 -0.879 -1.728", "H 0.915 1.225 -1.468", "H -1.556 0.719 2.546", "H -1.525 1.330 0.968", "H -0.888 -0.242 1.290", "H -0.085 1.154 1.834", "H 2.256 1.154 2.135", "H 1.769 1.519 0.707", "H -1.247 -1.613 -2.500", "H 2.488 1.391 -1.522", "H -1.491 2.075 -1.111", "H -2.041 3.279 -0.274"]}, "run_times": ["search by a learned potential (OrbMol-v2) plus a model of solvation (27 atoms): 907 s on 32 vCPUs (Intel Xeon).", "convergence of saddles, with the descents to their ends, by B3LYP-D4 in C-PCM water, in PySCF, 2 runs (27 atoms): 494 to 563 s each on 8 vCPUs (AMD EPYC).", "relaxation of the lowest candidates by B3LYP-D4 in C-PCM water, in PySCF, 3 runs (27 atoms): 363 to 386 s each on 8 vCPUs (AMD EPYC).", "vibrations by B3LYP-D4 in C-PCM water, in PySCF, 6 runs (17 to 27 atoms): 161 to 926 s each on 16 vCPUs (AMD EPYC, Intel Xeon).", "search by a learned potential (OrbMol-v2) plus a model of solvation, 4 runs (2 to 10 atoms): 11 to 237 s each on 4 vCPUs (AMD EPYC).", "relaxation of the lowest candidates by B3LYP-D4 in C-PCM water, in PySCF, 5 runs (2 to 17 atoms): 12 to 150 s each on 4 vCPUs (AMD EPYC, Intel Xeon).", "vibrations by B3LYP-D4 in C-PCM water, in PySCF, 4 runs (2 to 10 atoms): 7 to 106 s each on 4 vCPUs (AMD EPYC).", "search by a learned potential (OrbMol-v2) plus a model of solvation (17 atoms): 483 s on 16 vCPUs (AMD EPYC).", "def2-TZVPD single points in PySCF, in four functionals in SMD water, and in ωB97M-V also in C-PCM and a vacuum, 10 runs (2 to 27 atoms): 11 to 1,693 s each on 4 vCPUs (AMD EPYC, Intel Xeon)."]}